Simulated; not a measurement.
{"title": "Si dissolved in IrO₂", "series": ["Guests in IrO₂, between the sites", "Guests in IrO₂, on the Ir site", "Guests in IrO₂, on the O site", "Si in conducting borides, oxides and phosphides, between the sites", "Si in conducting borides, oxides and phosphides, on a metal's site", "Si in conducting borides, oxides and phosphides, on a non-metal's site"], "method": "Plane-wave PAW DFT in our DFT code, in a neutral periodic cell of the ideal crystal, of fixed size, at 0 K, with no zero-point energy or spin–orbit coupling. The learned potential PET-MAD-S 1.6 proposed starting structures, and gives none of the values. r²SCAN relaxed them with quicker settings: a 2×2×2 k-mesh, a smearing of 0.2 eV, coarser grids, larger cores for a host's late metals, and plane waves that fade out around 390 eV. r²SCAN's energies are single points at those structures, on a 5×5×5 mesh (interpolated from a coarser one) with that cutoff at 570 eV and a search for lower electronic and magnetic states, and are extrapolated from a smearing of 0.1 eV to none. PBEsol, RPBE and optB86b-vdW gave single points on the coarse mesh, with spin only where r²SCAN has moments and with those structures stretched to each one's own lattice, and take r²SCAN's correction for the mesh.", "definitions": "A solution energy is that of putting one guest atom in the crystal, and is positive where that costs energy. The guest comes from diamond-cubic Si. A removed host atom goes to a reservoir at either of two limits. Each is where the host meets that pure element (face-centred cubic Ir; O₂ gas) or, if that comes first, where the other element's vacancies cost nothing. Each method has its own limits, which are named as in r²SCAN. These are outer bounds, which ignore antisites, the host's other compounds and any that the guest would form. A relaxation volume is by how much the defect would swell the crystal at a fixed shape (which the bulk modulus also assumes), from the cell's pressure. The strain energy is roughly what that swelling would take off the solution energy, and hasn't been taken off. A route's highest saddle includes the making of any vacancy, and so is its activation energy in equilibrium, along its easiest direction. Routes and sites that aren't listed aren't compared, and may be lower.", "known_errors": "These solution energies haven't been checked against measurements. Interstitials' barriers in compounds haven't been checked against measurements. In compounds, activation energies were on average 51% off the measured ones, and 9 of 10 were too high. That misses our mark for the values. In tests, a final mesh 1.6 times as dense moved 9 solution energies by 0.03 eV on average (0.9% of their size, and 0.06 eV at most). Cells of twice the size moved 15 solution energies by 0.05 eV on average (1.4% of their size, and 0.19 eV at most). VASP in our DFT code's place moved 9 solution energies by 0.01 eV on average (0.3% of their size, and 0.03 eV at most).", "host": {"name": "IrO₂", "structure": "rutile", "space_group": "P4_2/mnm (136)", "r²SCAN lattice constants, Å": [4.488, 4.488, 3.161], "r²SCAN bulk modulus, GPa": 305, "supercell": "144 sites, at least 12.69 Å from their images", "formation energy, eV per atom": {"r²SCAN": -0.95, "PBEsol": -0.88, "RPBE": -0.61, "optB86b-vdW": -0.95}, "r²SCAN mean Bader charges, e": {"Ir": 1.86, "O": -0.93}, "r²SCAN chemical potentials, in eV from the pure elements'": {"Ir-rich": {"Ir": 0.0, "O": -1.43}, "O-rich": {"Ir": -2.86, "O": 0.0}}}, "sites": {"on the Ir site": {"solution energy, eV": {"against pure Ir": {"r²SCAN": -4.65, "PBEsol": -4.68, "RPBE": -4.22, "optB86b-vdW": -4.57}, "Ir-rich": {"r²SCAN": -4.65, "PBEsol": -4.68, "RPBE": -4.22, "optB86b-vdW": -4.57}, "O-rich": {"r²SCAN": -7.51, "PBEsol": -7.33, "RPBE": -6.04, "optB86b-vdW": -7.41}}, "agreement": "r²SCAN, PBEsol, RPBE and optB86b-vdW put its value against pure Ir from -4.68 to -4.22 eV, a spread of 10% of r²SCAN's value.", "in r²SCAN": {"guest's nearest atoms' distances, Å": {"O": [1.83, 1.83, 1.83, 1.83, 1.84, 1.84]}, "guest's Bader charge, e": 3.29, "guest's Bader volume, Å³": 2.8, "guest's moment, μB": 0.0, "relaxation volume, Å³": -8.5, "those distances in the perfect crystal, Å": {"O": [1.96, 1.96, 1.99, 1.99, 1.99, 1.99]}, "guest's distance from the site, Å": 0.0, "largest move of a host atom, Å": 0.17, "strain energy of the fixed cell, eV": 0.04, "atoms around the guest (x y z from it, Å)": "O -0.82 0.82 -1.41; O 0.82 -0.82 1.41; O -0.82 0.82 1.41; O 0.82 -0.83 -1.41; O -1.30 -1.30 0.00; O 1.30 1.30 0.00; Ir 0.00 0.00 -3.07; Ir 0.00 0.00 3.08; O -3.13 1.40 0.00; O 3.13 -1.40 0.00; O 1.40 -3.13 0.00; O -1.40 3.13 0.00"}}, "on the O site": {"solution energy, eV": {"against pure O": {"r²SCAN": 3.18, "PBEsol": 3.51, "RPBE": 2.87, "optB86b-vdW": 3.54}, "Ir-rich": {"r²SCAN": 1.75, "PBEsol": 2.18, "RPBE": 1.96, "optB86b-vdW": 2.12}, "O-rich": {"r²SCAN": 3.18, "PBEsol": 3.51, "RPBE": 2.87, "optB86b-vdW": 3.54}}, "agreement": "r²SCAN, PBEsol, RPBE and optB86b-vdW put its value against pure O from 2.87 to 3.54 eV, a spread of 21% of r²SCAN's value.", "in r²SCAN": {"guest's nearest atoms' distances, Å": {"O": [1.73, 1.74, 1.74]}, "guest's Bader charge, e": 2.66, "guest's Bader volume, Å³": 4.9, "guest's moment, μB": 0.0, "relaxation volume, Å³": 8.2, "those distances in the perfect crystal, Å": {"Ir": [1.96, 1.99, 1.99], "O": [2.43]}, "guest's distance from the site, Å": 1.51, "largest move of a host atom, Å": 0.27, "strain energy of the fixed cell, eV": 0.04, "atoms around the guest (x y z from it, Å)": "O -1.08 -0.96 -0.95; O 0.83 -1.39 0.62; O 1.40 0.52 -0.90; Ir -2.16 -0.16 0.72; Ir 0.08 2.13 -0.89; Ir 2.52 -0.20 0.68; Ir 0.16 -2.58 -0.99; O 1.60 0.66 2.22; O -1.34 -1.13 2.28; Ir 0.11 1.97 2.11; O -0.77 1.23 -2.52; O 1.00 2.93 0.64; O -2.97 0.67 -0.93; O 1.02 -1.68 -2.55; Ir -2.12 -0.18 -2.54; Ir 0.09 -2.47 2.24; O -0.72 -3.34 0.63; Ir 2.38 -0.27 -2.54"}}, "added, as an interstitial": {"solution energy, eV": {"r²SCAN": 0.33, "PBEsol": 1.05, "RPBE": 0.8, "optB86b-vdW": 0.92}, "agreement": "r²SCAN, PBEsol, RPBE and optB86b-vdW put it from 0.33 to 1.05 eV, a spread of 218% of r²SCAN's value.", "in r²SCAN": {"form": "The guest lies off the sites, 1.81 Å from the nearest.", "guest's nearest atoms' distances, Å": {"O": [1.67, 1.67, 1.67, 1.67]}, "guest's Bader charge, e": 3.26, "guest's Bader volume, Å³": 2.7, "guest's moment, μB": 0.0, "relaxation volume, Å³": 15.3, "atoms around the guest (x y z from it, Å)": "O -0.76 -1.25 -0.80; O 0.76 1.25 -0.80; O 1.25 -0.76 0.80; O -1.25 0.76 0.80; Ir -2.39 0.04 -0.84; Ir 2.39 -0.04 -0.84; Ir -0.04 -2.39 0.85; Ir 0.04 2.39 0.85; O -1.46 0.90 -2.41; O 1.46 -0.90 -2.41; O 0.90 1.46 2.41; O -0.90 -1.46 2.41; Ir -0.04 2.27 -2.41; Ir 0.04 -2.27 -2.41; Ir 2.27 0.04 2.41; Ir -2.27 -0.04 2.41; O -3.13 -0.86 0.79; O 3.13 0.86 0.79; O -0.86 3.13 -0.79; O 0.86 -3.13 -0.79", "strain energy of the fixed cell, eV": 0.15}}}, "compared": {"Ir-rich": {"lowest of these sites": {"r²SCAN": "Ir site", "PBEsol": "Ir site", "RPBE": "Ir site", "optB86b-vdW": "Ir site"}, "each route's highest saddle over the guest on its lowest site, eV": {"as an interstitial": {"r²SCAN": 6.01, "PBEsol": 6.65, "RPBE": 5.95, "optB86b-vdW": 6.45}, "by Ir vacancies": {"r²SCAN": 8.2, "PBEsol": 7.15, "RPBE": 5.85, "optB86b-vdW": 7.08}}, "lowest of these routes": {"r²SCAN": "as an interstitial", "PBEsol": "as an interstitial", "RPBE": "by Ir vacancies", "optB86b-vdW": "as an interstitial"}}, "O-rich": {"lowest of these sites": {"r²SCAN": "Ir site", "PBEsol": "Ir site", "RPBE": "Ir site", "optB86b-vdW": "Ir site"}, "each route's highest saddle over the guest on its lowest site, eV": {"as an interstitial": {"r²SCAN": 8.87, "PBEsol": 9.3, "RPBE": 7.77, "optB86b-vdW": 9.29}, "by Ir vacancies": {"r²SCAN": 5.34, "PBEsol": 4.5, "RPBE": 4.02, "optB86b-vdW": 4.25}}, "lowest of these routes": {"r²SCAN": "by Ir vacancies", "PBEsol": "by Ir vacancies", "RPBE": "by Ir vacancies", "optB86b-vdW": "by Ir vacancies"}}}, "run_times": ["r²SCAN relaxation of the perfect supercell, in our DFT code (144 atoms): 59 s on 16 vCPUs (AMD EPYC).", "r²SCAN single points at the full cutoff, on the fine mesh with a search for lower electronic states, and on the coarse mesh, in our DFT code, 7 runs (144 to 145 atoms): 539 to 3,159 s each on 32 vCPUs (AMD EPYC, Intel Xeon).", "single points in PBEsol, RPBE, optB86b-vdW, in our DFT code, 4 runs (144 to 145 atoms): 159 to 3,296 s each on 8 vCPUs (AMD EPYC, Intel Xeon).", "relaxations of a reference crystal or molecule in each functional, in our DFT code, 8 runs (1 to 8 atoms): 8 to 46 s each on 8 vCPUs (AMD EPYC).", "a search for single sites' forms with the learned potential PET-MAD-S 1.6, which only proposes structures, 2 runs (144 atoms): 75 to 136 s each on 4 vCPUs (AMD EPYC).", "r²SCAN relaxations of one site, in our DFT code, 2 runs (144 atoms): 100 to 629 s each on 8 vCPUs (AMD EPYC, Intel Xeon).", "a search for forms and paths with the learned potential PET-MAD-S 1.6, which only proposes structures (145 atoms): 2,435 s on 8 vCPUs (AMD EPYC).", "a stretch of the search for the lowest path, which is many r²SCAN relaxations and elastic bands, in our DFT code, 3 runs (145 atoms): 2,061 to 5,866 s each on 16 vCPUs (AMD EPYC, Intel Xeon).", "single points in HSE06, in our DFT code (145 atoms): 78 s on one H100."]}